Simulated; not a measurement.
{"formula": "C10H4Cl2N4S4", "space_group": "P2_1/c", "property": "band gap", "method": {"name": "HSE06, without phonons or spin–orbit coupling, but for the values that name the coupling", "program": "dft", "known_error": ""}, "notes": ["HSE06's band edges were sought on its k-mesh, at points where the ground state's bands lie at or near their edges, and where its own levels pointed to a narrower gap. So a place that symmetry doesn't fix is usually taken from those bands, and is only rough.", "Coordinates of k are in the reciprocal axes of the conventional cell."], "values": {"band_gap_eV": 2.02, "gap_type": "indirect", "valence_top_at": "near k = (0.14, 0, 0.33)", "conduction_bottom_at": "zone-boundary point k = (0.5, 0, 0)", "least_direct_gap_eV": 2.1, "least_direct_gap_at": "zone-boundary point k = (0.5, 0, 0)", "band_gap_with_spin_orbit_eV": 2.02}, "structure": {"cell": {"a": 3.789, "b": 23.958, "c": 8.111, "beta": 116.87}, "sites": [["C", "4e", 0.0085, 0.038, 0.1342], ["C", "4e", 0.048, 0.6241, 0.2369], ["C", "4e", 0.0657, 0.6555, 0.0861], ["C", "4e", 0.2237, 0.5485, 0.5552], ["C", "4e", 0.2322, 0.5113, 0.687], ["H", "4e", 0.4183, 0.5191, 0.8328], ["H", "4e", 0.4149, 0.5848, 0.5994], ["N", "4e", 0.0104, 0.0715, 0.2729], ["N", "4e", 0.0879, 0.709, 0.0874], ["S", "4e", 0.1035, 0.7416, 0.2681], ["S", "4e", 0.0912, 0.6714, 0.4164], ["Cl", "4e", 0.0511, 0.6187, 0.9019]], "relaxed_in": "r²SCAN+rVV10", "starting_structure": "a measured one from the Crystallography Open Database"}, "ground_state": {"method": "r²SCAN+rVV10", "program": "dft", "energy_above_hull_meV_per_atom": 327, "band_gap_eV": 1.42, "magnetic_order": "none"}, "notes_on_the_results": {"notes": ["Spin–orbit coupling doesn't change the gap in r²SCAN on this structure, and so is taken not to change HSE06's.", "The remaining notes are on the crystal's structure and ground state.", "Its volume ends 5% smaller than in the measured structure from which it began. The calculation leaves out thermal and zero-point expansion."]}, "run_times": {"this_property": ["HSE06 single point with band energies (48 atoms, 21 k-points, bands at 10 k-points): 32 s on 32 vCPUs (AMD EPYC).", "r²SCAN single point, 2 runs (48 atoms): 7 s (18 k-points) and 17 s (60 k-points) on 16 vCPUs (AMD EPYC).", "r²SCAN single point with band energies, 4 runs (48 atoms, 18 k-points): from 11 s (bands at 10 k-points) to 22 s (bands at 61 k-points) on 16 vCPUs (AMD EPYC), summing to 63 s.", "r²SCAN+SOC single point with band energies (48 atoms, 18 k-points, with a search for the band edges over many further k-points): 21 s on 16 vCPUs (AMD EPYC).", "Together these used 46 vCPU-minutes.", "Of these, the runs added for a study of the band edges with spin–orbit coupling (methods run: r²SCAN, r²SCAN+SOC) used 29 vCPU-minutes.", "A calculation may also rest on runs that weren't added for it."]}}